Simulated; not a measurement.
{"formula": "GaAlAs2", "space_group": "I-42d", "property": "band gap", "method": {"name": "HSE06, without phonons or spin–orbit coupling, but for the values that name the coupling", "program": "dft", "known_error": "In our tests on 150 semiconductors to which it gave 1 to 4 eV, HSE06 missed the measured gap by 0.3 eV on average, and was up to about 1 eV too narrow in ionic ones."}, "notes": ["In our tests on 16 gaps under 4 eV, HSE06 with the coupling was 0.2 eV narrower than measured on average, and it can be 1 eV narrower in an ionic crystal."], "values": {"band_gap_eV": 2.08, "gap_type": "direct", "valence_top_at": "Γ", "conduction_bottom_at": "Γ", "least_direct_gap_eV": 2.08, "band_gap_with_spin_orbit_eV": 1.99}, "structure": {"cell": {"a": 5.672, "c": 11.349}, "sites": [["Ga", "4a", 0, 0, 0], ["Al", "4b", 0, 0, 0.5], ["As", "8d", 0.2501, 0.25, 0.125]], "relaxed_in": "r²SCAN", "starting_structure": "a calculated one from the Alexandria database"}, "ground_state": {"method": "r²SCAN", "program": "dft", "energy_above_hull_meV_per_atom": 4, "band_gap_eV": 1.79, "magnetic_order": "none"}, "notes_on_the_results": {"notes": ["The gap with spin–orbit coupling is HSE06's, less the 0.09 eV that the coupling takes from the gap in r²SCAN on this structure."]}, "run_times": {"this_property": ["HSE06 single point with band energies (8 atoms, 75 k-points, bands at 3 k-points): 22 s on 16 vCPUs (AMD EPYC).", "r²SCAN+SOC single point with band energies (8 atoms, 75 k-points, with a search for the band edges over many further k-points): 20 s on 16 vCPUs (AMD EPYC).", "Together these used 11 vCPU-minutes.", "Of these, the runs added for a study of the band edges with spin–orbit coupling (methods run: r²SCAN+SOC) used 5.3 vCPU-minutes.", "A calculation may also rest on runs that weren't added for it."]}}